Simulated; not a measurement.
{"series": "Responses to fields and strains: AlN with 4 Ca on cation sites and 4 X on cation sites, in a cell of 48 formula units, as a film at -3% strain", "what_changes": "the element X", "about": "These values are gathered from the members' own records, and the series may have further members that aren't given here. A pair of members is compared in the methods that have both. The methods disagree on it if two put it in opposite orders, each by more than any stated margin, and it's otherwise too close to tell if one is within that margin. Signs are counted likewise. A percentage is null where the mean size is within the margin. Agreement between methods doesn't show that they're right.", "quantities": [{"quantity": "the wurtzite phase's static permittivity along c", "methods_and_checks": ["DFT, for one domain at 0 K, from structures that the learned potential PET-MAD proposed. Each functional has its own relaxations. Against measurements, the static permittivity of stress-free cells in r²SCAN+rVV10 had errors of −35 to +15% (9 values) in AlN and its alloys."], "members": [{"member": "Ti", "r²SCAN+rVV10": 10.78, "r²SCAN": 10.85, "PBEsol": 11.57, "LDA": 11.29}, {"member": "Zr", "r²SCAN+rVV10": 10.59, "r²SCAN": 10.64, "PBEsol": 11.32, "LDA": 11.06}, {"member": "Hf", "r²SCAN+rVV10": 10.28, "r²SCAN": 10.33, "PBEsol": 10.98, "LDA": 10.73}, {"member": "Si", "r²SCAN+rVV10": 9.57, "r²SCAN": 9.59, "PBEsol": 10.23, "LDA": 10.0}], "agreement": {"margin": 0.05, "all methods": {"on_each_member's_sign": {"agree": 4, "disagree": 0}, "on_each_pair's_order": {"agree": 6, "disagree": 0}}, "r²SCAN against r²SCAN+rVV10": {"on_each_member's_sign": {"agree": 4, "disagree": 0}, "on_each_pair's_order": {"agree": 6, "disagree": 0}, "mean_difference": 0.0475, "mean_absolute_difference_as_percent_of_the_mean_size": 0.5, "mean_absolute_difference_in_changes_between_members_as_percent_of_their_mean_size": 3.8}, "PBEsol against r²SCAN+rVV10": {"on_each_member's_sign": {"agree": 4, "disagree": 0}, "on_each_pair's_order": {"agree": 6, "disagree": 0}, "mean_difference": 0.72, "mean_absolute_difference_as_percent_of_the_mean_size": 7.0, "mean_absolute_difference_in_changes_between_members_as_percent_of_their_mean_size": 10.7}, "LDA against r²SCAN+rVV10": {"on_each_member's_sign": {"agree": 4, "disagree": 0}, "on_each_pair's_order": {"agree": 6, "disagree": 0}, "mean_difference": 0.465, "mean_absolute_difference_as_percent_of_the_mean_size": 4.5, "mean_absolute_difference_in_changes_between_members_as_percent_of_their_mean_size": 6.6}}}, {"quantity": "the wurtzite phase's e33, in C/m²", "methods_and_checks": ["DFT, for one domain at 0 K, from structures that the learned potential PET-MAD proposed. Each functional has its own relaxations. Against measurements, the constants e of stress-free cells in r²SCAN+rVV10 had errors of −13 to +24% (14 values) in AlN and its alloys."], "members": [{"member": "Ti", "r²SCAN+rVV10": 1.04, "r²SCAN": 1.0, "PBEsol": 1.12, "LDA": 1.18}, {"member": "Zr", "r²SCAN+rVV10": 1.06, "r²SCAN": 1.01, "PBEsol": 1.12, "LDA": 1.19}, {"member": "Hf", "r²SCAN+rVV10": 1.06, "r²SCAN": 1.01, "PBEsol": 1.12, "LDA": 1.18}, {"member": "Si", "r²SCAN+rVV10": 0.95, "r²SCAN": 0.9, "PBEsol": 1.01, "LDA": 1.09}], "agreement": {"margin": 0.015, "all methods": {"on_each_member's_sign": {"agree": 4, "disagree": 0}, "on_each_pair's_order": {"agree": 3, "disagree": 0, "too_close_to_tell": 3}}, "r²SCAN against r²SCAN+rVV10": {"on_each_member's_sign": {"agree": 4, "disagree": 0}, "on_each_pair's_order": {"agree": 3, "disagree": 0, "too_close_to_tell": 3}, "mean_difference": -0.0475, "mean_absolute_difference_as_percent_of_the_mean_size": 4.6, "mean_absolute_difference_in_changes_between_members_as_percent_of_their_mean_size": 8.6}, "PBEsol against r²SCAN+rVV10": {"on_each_member's_sign": {"agree": 4, "disagree": 0}, "on_each_pair's_order": {"agree": 3, "disagree": 0, "too_close_to_tell": 3}, "mean_difference": 0.065, "mean_absolute_difference_as_percent_of_the_mean_size": 6.3, "mean_absolute_difference_in_changes_between_members_as_percent_of_their_mean_size": 17.1}, "LDA against r²SCAN+rVV10": {"on_each_member's_sign": {"agree": 4, "disagree": 0}, "on_each_pair's_order": {"agree": 3, "disagree": 0, "too_close_to_tell": 3}, "mean_difference": 0.132, "mean_absolute_difference_as_percent_of_the_mean_size": 12.9, "mean_absolute_difference_in_changes_between_members_as_percent_of_their_mean_size": 20.0}}}, {"quantity": "the wurtzite phase's d33 with its plane clamped, in pm/V", "methods_and_checks": ["DFT, for one domain at 0 K, from structures that the learned potential PET-MAD proposed. Each functional has its own relaxations. Against measurements, the constants d of stress-free cells in r²SCAN+rVV10 had errors of −22 to +28% (9 values) in AlN and its alloys."], "members": [{"member": "Ti", "r²SCAN+rVV10": 2.8, "r²SCAN": 2.7, "PBEsol": 3.24, "LDA": 3.27}, {"member": "Zr", "r²SCAN+rVV10": 2.93, "r²SCAN": 2.82, "PBEsol": 3.34, "LDA": 3.4}, {"member": "Hf", "r²SCAN+rVV10": 2.9, "r²SCAN": 2.78, "PBEsol": 3.29, "LDA": 3.33}, {"member": "Si", "r²SCAN+rVV10": 2.34, "r²SCAN": 2.22, "PBEsol": 2.66, "LDA": 2.72}], "agreement": {"margin": 0.05, "all methods": {"on_each_member's_sign": {"agree": 4, "disagree": 0}, "on_each_pair's_order": {"agree": 4, "disagree": 0, "too_close_to_tell": 2}}, "r²SCAN against r²SCAN+rVV10": {"on_each_member's_sign": {"agree": 4, "disagree": 0}, "on_each_pair's_order": {"agree": 5, "disagree": 0, "too_close_to_tell": 1}, "mean_difference": -0.112, "mean_absolute_difference_as_percent_of_the_mean_size": 4.1, "mean_absolute_difference_in_changes_between_members_as_percent_of_their_mean_size": 3.7}, "PBEsol against r²SCAN+rVV10": {"on_each_member's_sign": {"agree": 4, "disagree": 0}, "on_each_pair's_order": {"agree": 4, "disagree": 0, "too_close_to_tell": 2}, "mean_difference": 0.39, "mean_absolute_difference_as_percent_of_the_mean_size": 14.2, "mean_absolute_difference_in_changes_between_members_as_percent_of_their_mean_size": 20.3}, "LDA against r²SCAN+rVV10": {"on_each_member's_sign": {"agree": 4, "disagree": 0}, "on_each_pair's_order": {"agree": 5, "disagree": 0, "too_close_to_tell": 1}, "mean_difference": 0.438, "mean_absolute_difference_as_percent_of_the_mean_size": 16.0, "mean_absolute_difference_in_changes_between_members_as_percent_of_their_mean_size": 16.6}}}, {"quantity": "the wurtzite phase's thickness coupling kt², in %", "methods_and_checks": ["DFT, for one domain at 0 K, from structures that the learned potential PET-MAD proposed. Each functional has its own relaxations. Against measurements, the coupling of stress-free cells in r²SCAN+rVV10 had errors of −4 to +94% (7 values) in AlN and its alloys."], "members": [{"member": "Ti", "r²SCAN+rVV10": 3.0, "r²SCAN": 2.7, "PBEsol": 3.4, "LDA": 3.7}, {"member": "Zr", "r²SCAN+rVV10": 3.2, "r²SCAN": 2.9, "PBEsol": 3.6, "LDA": 4.0}, {"member": "Hf", "r²SCAN+rVV10": 3.3, "r²SCAN": 3.0, "PBEsol": 3.6, "LDA": 4.0}, {"member": "Si", "r²SCAN+rVV10": 2.6, "r²SCAN": 2.3, "PBEsol": 2.9, "LDA": 3.2}], "agreement": {"margin": 0.15, "all methods": {"on_each_member's_sign": {"agree": 4, "disagree": 0}, "on_each_pair's_order": {"agree": 5, "disagree": 0, "too_close_to_tell": 1}}, "r²SCAN against r²SCAN+rVV10": {"on_each_member's_sign": {"agree": 4, "disagree": 0}, "on_each_pair's_order": {"agree": 5, "disagree": 0, "too_close_to_tell": 1}, "mean_difference": -0.3, "mean_absolute_difference_as_percent_of_the_mean_size": 9.9, "mean_absolute_difference_in_changes_between_members_as_percent_of_their_mean_size": 0.0}, "PBEsol against r²SCAN+rVV10": {"on_each_member's_sign": {"agree": 4, "disagree": 0}, "on_each_pair's_order": {"agree": 5, "disagree": 0, "too_close_to_tell": 1}, "mean_difference": 0.35, "mean_absolute_difference_as_percent_of_the_mean_size": 11.6, "mean_absolute_difference_in_changes_between_members_as_percent_of_their_mean_size": 17.4}, "LDA against r²SCAN+rVV10": {"on_each_member's_sign": {"agree": 4, "disagree": 0}, "on_each_pair's_order": {"agree": 5, "disagree": 0, "too_close_to_tell": 1}, "mean_difference": 0.7, "mean_absolute_difference_as_percent_of_the_mean_size": 23.1, "mean_absolute_difference_in_changes_between_members_as_percent_of_their_mean_size": 26.1}}}, {"quantity": "the wurtzite phase's C33, in GPa", "methods_and_checks": ["DFT, for one domain at 0 K, from structures that the learned potential PET-MAD proposed. Each functional has its own relaxations. Against measurements, the stiffness of stress-free cells in r²SCAN+rVV10 had errors of −16 to +14% (19 values) in AlN and its alloys."], "members": [{"member": "Ti", "r²SCAN+rVV10": 372.0, "r²SCAN": 371.0, "PBEsol": 346.0, "LDA": 362.0}, {"member": "Zr", "r²SCAN+rVV10": 361.0, "r²SCAN": 360.0, "PBEsol": 336.0, "LDA": 351.0}, {"member": "Hf", "r²SCAN+rVV10": 364.0, "r²SCAN": 363.0, "PBEsol": 339.0, "LDA": 354.0}, {"member": "Si", "r²SCAN+rVV10": 408.0, "r²SCAN": 405.0, "PBEsol": 381.0, "LDA": 400.0}], "agreement": {"margin": 1.5, "all methods": {"on_each_member's_sign": {"agree": 4, "disagree": 0}, "on_each_pair's_order": {"agree": 6, "disagree": 0}}, "r²SCAN against r²SCAN+rVV10": {"on_each_member's_sign": {"agree": 4, "disagree": 0}, "on_each_pair's_order": {"agree": 6, "disagree": 0}, "mean_difference": -1.5, "mean_absolute_difference_as_percent_of_the_mean_size": 0.4, "mean_absolute_difference_in_changes_between_members_as_percent_of_their_mean_size": 4.0}, "PBEsol against r²SCAN+rVV10": {"on_each_member's_sign": {"agree": 4, "disagree": 0}, "on_each_pair's_order": {"agree": 6, "disagree": 0}, "mean_difference": -25.8, "mean_absolute_difference_as_percent_of_the_mean_size": 6.8, "mean_absolute_difference_in_changes_between_members_as_percent_of_their_mean_size": 4.7}, "LDA against r²SCAN+rVV10": {"on_each_member's_sign": {"agree": 4, "disagree": 0}, "on_each_pair's_order": {"agree": 6, "disagree": 0}, "mean_difference": -9.5, "mean_absolute_difference_as_percent_of_the_mean_size": 2.5, "mean_absolute_difference_in_changes_between_members_as_percent_of_their_mean_size": 4.0}}}]}